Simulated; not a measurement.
{"formula": "CH3Br", "space_group": "Cmc2_1", "property": "effective masses", "method": {"name": "r²SCAN+rVV10 without spin–orbit coupling or phonons, as the bare bands' conductivity masses, averaged over each edge's carriers at 300 K", "program": "The DFT code and BoltzTraP2 26.3.1"}, "notes": ["A carrier's mass is the harmonic mean over directions.", "The distance to the next band is the least at one k-point, among the states within 0.1 eV of the edge.", "Coordinates of k are in the reciprocal axes of the conventional cell.", "The remaining notes are on the crystal's structure and ground state.", "In a crystal of molecules, the gap in r²SCAN+rVV10 was typically 35 to 45% narrower than by G₀W₀ in our tests."], "caution": "Some of these results are doubtful; see the notes after them.", "structure": {"cell": {"a": 6.455, "b": 5.179, "c": 7.584}, "sites": [["C", "4a", 0, 0.1141, 0], ["H", "4a", 0, 0.0712, 0.4333], ["H", "8b", 0.1397, 0.1416, 0.0775], ["Br", "4a", 0, 0.3806, 0.817]], "relaxed_in": "r²SCAN+rVV10", "starting_structure": "a calculated one from the Materials Project"}, "values": {"electron_mass_mₑ": 0.87, "electron_masses_by_direction_mₑ": {"along b": 0.72, "along c": 0.86, "along a": 1.1}, "electron_density_of_states_mass_mₑ": 1.4, "effective_density_of_conduction_states_at_300_K_per_cm3": 4e+19, "conduction_bottom_at": "near k = (0, 0.35, 0)", "distance_to_the_next_conduction_band_eV": 0.82, "hole_mass_mₑ": 3.4, "hole_masses_by_direction_mₑ": {"along b": 2.4, "along c": 3.0, "along a": 8.4}, "hole_density_of_states_mass_mₑ": 8.5, "effective_density_of_valence_states_at_300_K_per_cm3": 6.3e+20, "valence_top_at": "Γ", "distance_to_the_next_valence_band_eV": 0.02}, "ground_state": {"method": "r²SCAN+rVV10", "program": "dft", "energy_above_hull_meV_per_atom": 44, "magnetic_order": "none"}, "notes_on_the_results": {"notes": ["With spin–orbit coupling the valence top is at a point near k = (0, 0.5, 0), so the holes' masses may differ from these."], "on_the_method": {"known_error": "We have no test on crystals of molecules or on bands as narrow as its holes', whose masses depend strongly on the functional, and whose real carriers often hop as small polarons."}}, "run_times": {"this_property": ["r²SCAN+rVV10 single point with band energies, 2 runs (10 atoms, 96 k-points): 5 s (bands at 1 k-point) and 8 s (bands at 82 k-points) on 4 vCPUs (AMD EPYC).", "r²SCAN+rVV10 single point with band energies, 4 runs (10 atoms, 96 k-points): from 6 s (bands at 254 k-points) to 8 s (bands at 320 k-points) on 16 vCPUs (AMD EPYC), summing to 27 s.", "BoltzTraP2, band interpolation and Boltzmann transport (10 atoms, 6 bands, 585 irreducible k-points): 10 s on 4 vCPUs (AMD EPYC).", "Together these used 8.7 vCPU-minutes."]}}